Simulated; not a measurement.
{"formula": "GaAs", "space_group": "F-43m", "property": "relaxed structure and ground state", "method": {"name": "LAK", "program": "VASP 6.6.1", "in_general": "The crystal is relaxed with density functional theory in VASP, a plane-wave PAW code, using LAK, a meta-GGA functional, with spin. DFT starts from a learned potential's guess (PET-MAD or PET-OMat) where that lies near the starting structure, and from the starting structure too where the guess goes far. A few collinear magnetic orders are tried wherever a moment survives, and the relaxation keeps the starting symmetry unless such an order lowers it. All this is at 0 K, for perfectly ordered crystals, without zero-point energy, spin–orbit coupling, a Hubbard U or long-range dispersion forces. VASP gives the energies, forces and stresses, and our own optimiser moves the atoms and the cell, with the stress corrected for the finite cutoff."}, "values": {"volume_Å3_per_atom": 23.86, "density_g_per_cm3": 5.03, "formation_energy_eV_per_atom": -0.485, "band_gap_eV": 1.05, "least_direct_gap_eV": 1.05, "magnetic_order": "none"}, "structure": {"cell": {"a": 5.758}, "sites": [["Ga", "4a", 0, 0, 0], ["As", "4c", 0.25, 0.25, 0.25]], "relaxed_in": "LAK", "starting_structure": "a measured one from the Crystallography Open Database", "before_relaxation": {"space_group": "F-43m", "cell": {"a": 5.654}, "sites": [["Ga", "4a", 0, 0, 0], ["As", "4c", 0.25, 0.25, 0.25]]}}, "measured": ["Measured at an unlisted temperature: a = 5.654 Å (Wyckoff, Crystal Structures, volume 1, 1963; COD 9008845). The relaxed volume is 5.6% larger."], "notes_on_the_results": {"notes": ["Relaxed GaAs: space group F-43m, 2 atoms in the primitive cell, 23.86 Å³ per atom, 5.03 g/cm³", "Neighbours: Ga has 4 As at 2.49 Å [GaAs₄ tetrahedron]. As has 4 Ga at 2.49 Å.", "Formation energy: −0.485 eV per atom, from α-Ga (space group Cmce) and grey As (space group R-3m).", "Magnetism: no moments survive from a start with parallel spins.", "Band gap (LAK): 1.05 eV, direct, at Γ."]}, "run_times": {"this_calculation": ["VASP, LAK single point, 2 runs (2 atoms): 26 s (5×5×5 k-mesh, spin-polarised, light settings) and 26 s (432 k-points) on 4 vCPUs (AMD EPYC).", "The learned potential PET-OMat, finite-difference Hessian to precondition DFT's relaxation (2 atoms): 9 s on 4 vCPUs (AMD EPYC).", "VASP, LAK relaxation (2 atoms, 5×5×5 k-mesh, 3 steps): 62 s on 4 vCPUs (AMD EPYC).", "VASP, LAK single point with band energies (2 atoms, 6×6×6 k-mesh, bands at 53 k-points): 51 s on 4 vCPUs (Intel Xeon).", "Together these used 12 vCPU-minutes."]}}